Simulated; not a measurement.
{"formula": "MgSe", "space_group": "Fm-3m", "property": "surface energy and band edges", "of": {"face": "(2 1 0)", "termination": "half a plane of MgSe, with MgSe at 1.22 Å beneath it as cut"}, "method": {"name": "r²SCAN on a slab, with HSE06 for the band edges that are marked so", "program": "dft", "known_error": "In our tests on ten faces, ionisation energies were on average 0.4 eV off in HSE06 and 0.8 in r²SCAN, and up to 1.1 and 1.7 too low (MgO), and seven faces' affinities 0.3 and 0.4 eV off on average, and up to 0.9 and 1.2; the surface energy is untested."}, "notes": ["The cut leaves half of one plane on each side, and a face that ends in a whole plane can have very different values.", "The cut breaks 17.9 Mg–Se (2.74 Å) bonds per nm², for the two new faces together.", "The slab is bare and stoichiometric. A learned potential (PET-OMat) chose its cut and starting positions, from which r²SCAN relaxed it, with its middle held. A reconstruction may have been missed.", "The remaining notes are on the crystal's structure and ground state.", "A real form can lie above another if it is made at high pressure or temperature. DFT can also misrank two forms, as r²SCAN puts rutile above anatase, and hcp Co above bcc.", "The gap in r²SCAN is typically 20 to 30% too narrow, by our tests."], "values": {"surface_energy_J_per_m2": 0.64, "ionisation_energy_eV": 5.49, "electron_affinity_eV": 3.01, "ionisation_energy_hse06_eV": 5.73, "electron_affinity_hse06_eV": 3.08, "gap_at_face_eV": 2.47, "tensile_surface_stress_averaged_over_directions_N_per_m": 0.9, "outer_atoms_move_out_from_slab_middle_A": {"Mg": -0.24, "Se": 0.14}}, "structure": {"cell": {"a": 5.473}, "sites": [["Mg", "4a", 0, 0, 0], ["Se", "4b", 0.5, 0.5, 0.5]], "relaxed_in": "r²SCAN", "starting_structure": "a measured one from the Crystallography Open Database", "slab": {"atoms": 72, "thickness_A": 22.0, "surface_cell": {"a": 5.47, "b": 12.24, "gamma": 90.0}}}, "ground_state": {"method": "r²SCAN", "program": "dft", "energy_above_hull_meV_per_atom": 11, "magnetic_order": "none"}, "notes_on_the_results": {"notes": ["Another cut of this face gives 0.61 J/m².", "The remaining notes are on the crystal's structure and ground state.", "The crystal lies 11 meV per atom above another structure of this formula, one from the Materials Project in space group P6_3mc."]}, "run_times": {"this_property": ["The learned potential PET-OMat, first guess at the structure, which DFT may not use (2 atoms): 8 s on 4 vCPUs (Intel Xeon).", "The learned potential PET-OMat, screening and relaxations of candidate slabs, 3 runs (at most 128 atoms): from 32 s (1 face) to 50 s (7 faces) on 16 vCPUs (AMD EPYC), summing to 1.9 min.", "r²SCAN relaxation in a fixed cell, 2 runs (25 k-points, cell with vacuum, 4 steps): 21 s (12 atoms) and 35 s (16 atoms) on 4 vCPUs (AMD EPYC).", "r²SCAN relaxation in a fixed cell, 8 runs (cell with vacuum): from 32 s (26 atoms, 9 k-points, 3 steps) to 3.4 min (72 atoms, 6 k-points, 4 steps) on 16 vCPUs (AMD EPYC), summing to 13 min.", "r²SCAN single point, 12 runs: from 2 s (2 atoms, 324 k-points) to 61 s (52 atoms, 3 k-points, cell with vacuum) on 4 vCPUs (AMD EPYC), summing to 4.7 min.", "r²SCAN single point, 7 runs (cell with vacuum): from 21 s (36 atoms, 16 k-points) to 98 s (72 atoms, 8 k-points) on 16 vCPUs (AMD EPYC), summing to 5.1 min.", "r²SCAN single point with band energies, 2 runs: 2 s (2 atoms, 6×6×6 k-mesh, bands at 1 k-point) and 30 s (16 atoms, 36 k-points, bands at 23 k-points, cell with vacuum) on 4 vCPUs (AMD EPYC).", "r²SCAN single point with band energies, 4 runs (cell with vacuum): from 58 s (36 atoms, 16 k-points, bands at 26 k-points) to 4.6 min (72 atoms, 8 k-points, bands at 18 k-points) on 16 vCPUs (AMD EPYC), summing to 8.3 min.", "HSE06 single point with band energies (2 atoms, 6×6×6 k-mesh, bands at 1 k-point): 7 s on 16 vCPUs (Intel Xeon).", "HSE06 single point, 5 runs (cell with vacuum): from 28 s (12 atoms, 16 k-points) to 40 min (52 atoms, 3 k-points) on 16 vCPUs (AMD EPYC), summing to 68 min.", "Together these used 26 vCPU-hours.", "These runs were for 5 cuts of its faces together."]}}